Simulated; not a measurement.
{"formula": "La3Co4Ge4", "space_group": "I-43m", "property": "orbital make-up of the electronic states", "method": {"name": "r²SCAN, with Löwdin's projections of the states", "program": "our DFT code", "known_error": "In our tests on 61 crystals, our DFT code and VASP agreed within 0.05 eV on a centre and 1 point on a share nine times in ten, but another choice of orbitals often changes a share by 10 to 60% of itself, and typically moves a centre by 0.1 eV, or by 0.3 for an early metal's d and 0.7 for a metal's p."}, "notes": ["Our DFT code projects the states on free atoms' orbitals, made orthogonal by Löwdin's method, and our own script averages over energy, so counts and shares are approximate.", "A shell's centre is the mean energy of the middle 80% of its filled states, over all its element's atoms, and its marks are the means around their 10% and 90% points. Its count includes its share of the bonds, so a formally empty shell has one too.", "Energies are from the Fermi level, and states are counted down to −12 eV, or −17 for La 5d, Ge 4s and Ge 4p. A shell may have gaps between its marks, so its centre is a mean and needn't be a level. Weight in a distant band can pull a mark far out, and the centre too.", "Densities of states are of both spins, and are converged to about 5%, except beside narrow peaks and in dips. Those at the Fermi level are averaged over about 0.1 eV, so beside a steep edge they take in its tail.", "The rest of the states lies in shells that aren't named, such as most elements' outer s, or in no orbital, as between the atoms. Most metals' empty p shells aren't projected on, so their neighbours' counts and shares take in part of that weight.", "The d shell of La is wide enough to take in part of the neighbours' states, so its weight in the filled states and at the Fermi level can be too high.", "The f shell of La is empty in the free atom, so its count is mixed in from other states, and its weight in the filled states and at the Fermi level depends much on the projection.", "The remaining notes are on the crystal's structure and ground state.", "r²SCAN puts the magnetic metals Cr, Fe and Co too low in energy beside many of their compounds, so one that has been made can seem unstable, most of all where that element is among its competing phases.", "r²SCAN can give a metal moments that are too large, or that the real one lacks, and can choose the wrong order."], "caution": "The crystal's structure or ground state is in some doubt; see the notes after the results.", "structure": {"cell": {"a": 7.443}, "sites": [["La", "6b", 0, 0.5, 0.5], ["Co", "8c", 0.1285, 0.1285, 0.1285], ["Ge", "8c", 0.3113, 0.3113, 0.3113]], "relaxed_in": "r²SCAN", "starting_structure": "a calculated one from the Alexandria database"}, "values": {"filled_shells": {"La 5d": {"electrons_per_atom": 2.3, "centre_eV": -2.69, "lower_mark_eV": -7.9, "upper_mark_eV": -0.5}, "La 4f": {"electrons_per_atom": 0.2, "centre_eV": -1.65, "lower_mark_eV": -4.6, "upper_mark_eV": -0.4}, "Co 3d": {"electrons_per_atom": 7.9, "centre_eV": -1.9, "lower_mark_eV": -3.5, "upper_mark_eV": -0.6}, "Ge 4s": {"electrons_per_atom": 1.4, "centre_eV": -8.93, "lower_mark_eV": -9.7, "upper_mark_eV": -6.1}, "Ge 4p": {"electrons_per_atom": 2.9, "centre_eV": -2.94, "lower_mark_eV": -4.7, "upper_mark_eV": -1.0}}, "states_at_the_fermi_level_per_eV_per_atom": 0.43, "mean_states_per_eV_per_atom_in_ranges_from_the_fermi_level": {"−1.5 to 0 eV": 1.09, "−0.3 to 0 eV": 0.46, "0 to 0.3 eV": 0.47, "0 to 1.5 eV": 0.7}, "shares_at_the_fermi_level_percent": {"Co 3d": 46, "La 5d": 27, "Ge 4p": 17, "La 4f": 5, "Ge 4s": 1, "the rest": 5}, "states_at_the_fermi_level_per_eV_per_atom_of_its_element": {"La 5d": 0.43, "La 4f": 0.071, "Co 3d": 0.54, "Ge 4s": 0.015, "Ge 4p": 0.2}}, "ground_state": {"method": "r²SCAN", "program": "our DFT code", "energy_above_hull_meV_per_atom": 40, "magnetic_order": "antiferromagnetic"}, "notes_on_the_results": {"notes": ["Within 1.5 eV of the Fermi level the density of states, per eV and atom and averaged over about 0.1 eV, is highest (1.73) at +1.15 eV. It stays above half of that from +0.93 to +1.43 eV. Within 1.5 eV of the Fermi level it is lowest (0.10) at +0.50 eV.", "The remaining notes are on the crystal's structure and ground state.", "Learned potentials relaxed some other structures of this formula and put them higher, and DFT didn't calculate them, so one may still be lower."]}, "run_times": {"this_property": ["Our DFT code, r²SCAN single point with density of states (22 atoms, 5×5×5 k-mesh, 9×9×9 k-mesh for the density of states, spin-polarised): 68 s on 16 vCPUs (AMD EPYC)."]}}